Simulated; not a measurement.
{"material": "amorphous Al₆₉Ge₁₄Si₉B₈ oxide", "nominal_atomic_percent": {"Al": 26.39, "B": 3.06, "Ge": 5.35, "O": 61.76, "Si": 3.44}, "how_its_cells_were_made": "The learned potential PET-MAD-S 1.6 cooled 6 melts of about 102 atoms (starting temperature 3300 to 3700 K) at 90 to 100 K/ps, with its pressure corrected to DFT's, to 45% of their starting temperature, and then to 300 K in a few ps. VASP, in r²SCAN+rVV10 without spin, then relaxed each glass's atoms and volume at 0 K. Springs kept the hot anions from pairing. So fast a quench leaves more disorder than a real glass has, and the composition may really crystallise or unmix.", "cell": "Number 1 of 6. One cell's values scatter about the glass's.", "atoms_in_the_cell": {"Al": 27, "B": 3, "Ge": 5, "O": 63, "Si": 4}, "structure": {"method": "A learned potential's quench, last relaxed in r²SCAN+rVV10 by our DFT code.", "cubic_cell_side_angstrom": 10.403, "positions_angstrom": {"Al": [[6.35, 3.9, 2.59], [4.88, 3.33, 4.88], [3.67, 5.67, 3.2], [1.61, 8.48, 1.38], [5.35, 9.24, 8.24], [2.97, 7.89, 7.7], [8.75, 2.04, 1.89], [3.88, 4.43, 7.45], [9.67, 1.21, 8.98], [8.77, 5.21, 2.06], [5.36, 1.63, 0.41], [4.45, 0.2, 5.78], [8.36, 9.08, 8.67], [7.16, 7.81, 6.11], [9.38, 2.31, 6.2], [6.51, 4.05, 9.77], [3.45, 0.02, 2.87], [2.4, 2.23, 6.26], [1.88, 9.66, 5.17], [3.97, 7.85, 5.09], [0.02, 6.55, 8.09], [7.21, 4.34, 6.67], [2.07, 5.77, 5.98], [8.26, 6.01, 9.56], [3.65, 10.1, 10.28], [9.77, 3.84, 10.14], [1.48, 3.97, 1.61]], "B": [[2.9, 6.22, 0.87], [9.2, 9.83, 5.35], [0.03, 8.88, 3.44]], "Ge": [[1.04, 9.44, 9.1], [6.13, 7.17, 3.12], [6.7, 1.47, 7.86], [9.29, 5.57, 5.21], [8.37, 8.37, 1.39]], "O": [[1.67, 3.41, 10.34], [8.12, 3.57, 2.52], [6.84, 8.47, 2.29], [8.09, 4.48, 0.19], [9.34, 9.05, 2.71], [3.54, 1.51, 10.36], [9.99, 9.9, 8.26], [8.92, 7.36, 8.51], [4.9, 4.84, 8.91], [5.38, 4.27, 6.31], [0.29, 5.98, 6.32], [6.2, 2.58, 3.89], [5.35, 0.48, 7.35], [8.87, 6.74, 0.98], [10.05, 1.61, 2.93], [8.46, 8.73, 5.48], [2.48, 5.39, 1.94], [5.83, 7.52, 4.9], [2.68, 4.06, 6.02], [6.56, 6.48, 10.05], [8.82, 3.94, 5.62], [4.5, 7.67, 8.88], [3.98, 1.94, 5.35], [10.05, 5.22, 9.11], [10.27, 4.43, 1.37], [4.42, 8.76, 6.69], [1.19, 1.06, 9.29], [1.88, 3.08, 3.01], [2.95, 2.77, 8.05], [1.95, 0.59, 3.64], [4.42, 7.2, 2.82], [5.89, 0.11, 4.59], [2.47, 0.4, 6.37], [4.74, 4.37, 3.45], [9.88, 2.51, 7.86], [0.09, 9.49, 4.73], [7.78, 6.11, 6.01], [5.34, 10.17, 9.91], [4.86, 0.93, 2.25], [3.61, 9.46, 4.36], [0.76, 2.27, 5.31], [1.24, 7.76, 8.36], [6.89, 8.59, 7.69], [8.15, 9.29, 10.4], [6.11, 2.35, 9.27], [3.03, 6.06, 7.46], [6.93, 5.66, 2.73], [8.97, 0.68, 5.69], [3.14, 6.27, 4.71], [2.21, 8.07, 5.98], [7.36, 0.97, 2.2], [5.76, 3.32, 0.99], [7.33, 2.51, 6.67], [7.42, 4.76, 8.33], [0.54, 9.3, 0.34], [9.59, 5.93, 3.59], [1.21, 8.32, 3.06], [9.33, 2.1, 0.14], [4.17, 6.01, 0.53], [7.96, 0.53, 8.54], [2.08, 7.14, 0.42], [2.83, 9.49, 8.86], [3.05, 9.54, 1.41]], "Si": [[2.32, 2.21, 9.47], [6.2, 1.03, 3.32], [0.98, 1.93, 3.7], [5.05, 6.34, 9.61]]}}, "density": {"method": "The volume that VASP's r²SCAN+rVV10 gave after the learned potential's quench.", "known_error": "It was 4% from the measured density (root mean square) in 45 oxide glasses and dense films.", "g_per_cm3": 3.31}, "thermal_conductivity": {"method": "Calculated by the harmonic theory of Allen and Feldman, in r²SCAN+rVV10 without spin, by our plane-wave PAW DFT code. That relaxed the cell's atoms again at its volume, to 0.003 eV/Å, and found its force constants by perturbation theory, at 500 eV and Γ. They were interpolated to 4×4×4 wavevectors, with the long-ranged forces of the Born charges. A mode's diffusivity sums its couplings to the others by the heat flux, and we gave that sum's delta function a Gaussian's standard deviation of 1.5 meV, which is four spacings of the lower half of the modes. The modes have Bose–Einstein statistics, and the structure is frozen at every temperature. Anharmonicity, the long free paths of sound waves, any electrons' heat and a film's interfaces are left out.", "known_error": "It usually reads low, and it failed its check on films. For about 55 bulk oxide glasses at room temperature, it gave a median 0.8 of the measured value, and 0.65 to 1.1 for eight in ten. About a quarter of those were measured as diffusivities, which we multiplied by our own heat capacities. For 19 oxide and nitride films the median was 0.8 too, but that range was 0.5 to 1.6, and it predicted the changes between one laboratory's films no better than assuming none. In–Zn and In–Ga–Zn oxides read 0.45 to 0.75, and no oxide of Hf or Zr could be checked. Other temperatures are nearly unchecked, and the cold values can be much lower still, as Si₃N₄'s was at 100 K.", "at_300_k_w_per_m_k": 1.19, "along_x_y_and_z_at_300_k_w_per_m_k": [1.16, 1.21, 1.22], "by_temperature_w_per_m_k": {"100 K": 0.496, "150 K": 0.752, "200 K": 0.947, "250 K": 1.09, "300 K": 1.19, "400 K": 1.33, "500 K": 1.41, "600 K": 1.46}}, "dielectric_response": {"method": "Perturbation theory in r²SCAN+rVV10 by our DFT code, on a shifted 2×2×2 mesh, with the ions' part from the harmonic modes at Γ. One soft mode can dominate that part in a cell.", "known_error": "These weren't themselves checked against measurements. In 356 oxide cells both constants were a median 2% above those of a method in VASP, whose static constant erred by about 25% against measured oxides. That one was 1.6 to 1.8 times too high for five of nine films with much La or Zr, and only 0.4 to 0.6 of the four highest measured constants, those of Nb₂O₅, SrTa₂O₆, LaLuO₃ and a bismuth borate.", "electronic_dielectric_constant": 2.81, "static_dielectric_constant": 10.8, "mean_born_charges_e": {"Al": 2.85, "B": 2.25, "Ge": 3.28, "O": -1.79, "Si": 3.16}}, "run_times": ["r²SCAN+rVV10 relaxation, perturbation theory with a field and Allen–Feldman sums in our DFT code (102 atoms): 392 s on 16 vCPUs (AMD EPYC)."]}